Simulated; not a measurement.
{"reaction": "[Fe(H₂O)₆]³⁺ + C₆H₅O⁻ ⇌ [Fe(C₆H₅O)(H₂O)₅]²⁺ + H₂O", "what": "Binding of C₆H₅O⁻, to give Fe(III) with 1 × phenolate, at a net charge of +2", "ligand": {"name": "phenolate", "as_a_neutral_molecule": "C₆H₆O", "SMILES_without_its_movable_protons,_and_with_its_donors_numbered": "[O-:1]c1ccccc1"}, "about": "An equilibrium in water at 25 °C and infinite dilution, of the sort that decides what wet etches, cleans and polishes dissolve and keep in solution. A complex here has one central atom, and is given in its lowest form found, with whatever number of bound waters that has. Ions and ligands are crossed to fill series, so many of these species would really precipitate, polymerise or react further, or form too slowly to be seen, and none of that is considered.", "series": ["Binding of C₆H₅O⁻, to give M(III) with 1 × phenolate, at a net charge of +2", "Binding of L, with a charge of −1, to give Fe(III) with 1 × L, at a net charge of +2", "Binding of C₆H₅O⁻, to give Fe(III) with n × phenolate, at a net charge of +3 − n"], "method": {"solvent": "There are two models of the water, both inside a continuum. The fuller one gives each solute 12 explicit outer waters, beyond any that are bound to its centre. The other has no outer waters. The continuum has no hydrogen bonds, and hydrates small or highly charged ions too weakly, so without outer waters a reaction that neutralises charge is often too favourable by many powers of ten.", "structures": "The learned potential OrbMol-v2, with a cheap continuum and corrections from DFT, searched the number of bound waters, the donors, the protons' places, the shape and the conformation. The lowest forms were then relaxed in B3LYP-D4 by PySCF, in C-PCM water with SMD's radii, with def2-SVP on H to F, def2-TZVP on heavier atoms (less the main groups' f functions), and diffuse functions on N, chalcogens and halogens. They were ranked by their free energy in ωB97M-V, the main method, less 8 kJ/mol for each bound water, which is our estimate of its gain from outer waters. The lowest was given outer waters, as were any close second and any likely form with one or two more bound waters, which may last only among outer ones. The lowest of those was then taken, by that method and the potential's vibrations, or by DFT's own where those were in doubt. It's used in every method. The model with no outer waters uses the form from which that cluster was begun, which needn't be its own lowest. Except under its clusters, a species is described below as it is with no outer waters.", "outer_waters": "The learned potential searched about 250 arrangements of the outer waters on that form, and B3LYP-D4 relaxed the whole of the likeliest cluster in which the solute keeps its protons and ligands. Its vibrations are from one-sided differences of DFT's forces, less the potential's estimate of their anharmonic error. A solute X has the chemical potential of X(H₂O)₁₂, less that of (H₂O)₁₂ at a twelfth of the liquid's concentration. One minimum so stands for the liquid's many arrangements. Bound waters may come off as it relaxes, which leaves more than 12 outer ones, and those further ones are subtracted at water's own chemical potential. The solute's conformation isn't searched again among the waters, so it may keep an inner hydrogen bond that they would really open. A free ligand, or an ion with only water's ligands, usually has the mean of two or three independent searches. Any CCSD(T) value with outer waters is ωB97M-V's, plus what CCSD(T) changes in the reaction without them, in which each proton is for this counted as H₃O⁺ less H₂O. There is none if a species has another form among the waters.", "free_energies": "All methods share the terms for nuclear motion: a rigid rotor with B3LYP-D4's unscaled harmonic vibrations, from differences of its forces, with Grimme's free-rotor entropy for modes under about 100 cm⁻¹. Small imaginary wavenumbers, which waters' nearly free turns often give, count as real. The terms include the spin's multiplicity and the symmetry number, which for a complex and its clusters is that of its donors on the nearest ideal polyhedron, halved if it's chiral and its ligand isn't. A linear complex has the whole molecule's, if that is larger. Other forms, conformers and orbital degeneracy aren't counted. Solutes are at 1 mol/L, and water is the pure liquid.", "stand_ins": "So it searched again, with a closed-shell element standing in for the centre, for the forms of [Fe(C₆H₅O)(H₂O)₅]²⁺. DFT relaxed both results with the real element, and the second was taken if it was clearly lower or a new form.", "energies": "Final energies are single points by PySCF, in the def2-TZVPD basis with density fitting, in SMD's continuum of water at 25 °C, with SMD18's radii for Br and I and at least 2 Å for each metal. Elements past Kr have def2's scalar-relativistic core potentials, and there is no other relativity, no spin–orbit coupling and no counterpoise correction. The second continuum is C-PCM, with 1.2 times the van der Waals radii (1.32 Å for H, and at least 2.4 Å for metals) and no surface tensions. The values in a vacuum are on the same structures. There most ions with two or more negative charges don't bind their last electrons, which only the basis holds in. Open shells are unrestricted. Several fillings of the centre's open shell were tried where its levels lie close.", "water": "With outer waters, a water molecule's chemical potential is the step from (H₂O)₁₂ to (H₂O)₁₃, by the means of about 16 searches of each. Without them, it's that of one molecule in the continuum, at 55.34 mol/L.", "properties": "Charges, spins and Wiberg's bond orders are of ωB97M-V's orbitals in SMD, in intrinsic atomic orbitals that are built on the free atoms' Hartree–Fock orbitals. The frontier levels are that calculation's too, where the lowest empty one is often a diffuse state, and the dipole is about the centre of mass.", "tests": "Of 464 species that were searched again with twice the starts, 13 came out over 14 kJ/mol lower with outer waters, which is 2.5 powers of ten in a constant, and 13 as much higher. The largest fall was 25 kJ/mol. Of 925 searches of outer waters on ions that had several, 1 ended over 25 kJ/mol above their middle one, or the lower of two. Such a stray is left out, but wouldn't be noticed in a complex with a ligand, which nearly always has only one. In 189 reactions with no outer waters, ωB97M-V/def2-QZVPPD was 2.9 kJ/mol from the main method on average (4.2% of their free energies' mean size). In 189 reactions with no outer waters, ωB97M-V by Psi4 was 0.9 kJ/mol from the main method on average (1.3% of their free energies' mean size).", "runs": "The runs below include those on rival forms, whose warnings needn't apply to the forms that are used."}, "results": [{"model": "with 12 outer waters", "equation": "[Fe(H₂O)₆]³⁺ + C₆H₅O⁻ ⇌ [Fe(C₆H₅O)(H₂O)₅]²⁺ + H₂O", "known_error": "Against 553 binding constants that were measured, or follow from measured constants, ωB97M-V's values with 12 outer waters were 2.5 powers of ten off on average (50% of their mean size), with a mean error of +1.8. The other methods' average misses were: PBE0-D3(BJ) 3.3, r²SCAN-D4 2.9, CCSD(T) 2.5 (on 131). Between like-charged cases that differ only in the ion or the ligand, the 2741 changes were off by 67% of their measured mean size, and 92% of the 1754 of a power of ten or more had the right sign. Within one oxidation state, the 2708 changes were off by 67% of their measured mean size, and 92% of the 1736 of a power of ten or more had the right sign. The check of ωB97M-V, whose marks were 2 powers of ten, 50% and 85%, was missed. For the 270 with a ligand that we class, like this one, as binding by one donor, the mean error was +0.3, with a standard deviation of 1.9. For the 51 with this case's charges, the mean error was +0.3, with a standard deviation of 2.1. For the 19 with this ion, the mean error was +2.4, with a standard deviation of 4.2. Too few have this ligand to give an error for those.", "scatter": "Independent searches of one solute's outer waters scatter by about 6 kJ/mol, which here is a standard deviation of about 1.3 in the value.", "log₁₀ K of binding": {"ωB97M-V": 5.3, "PBE0-D3(BJ)": 6.1, "r²SCAN-D4": 6.6}, "agreement": "The 3 methods agree in sign, and span 1.3, or 25% of ωB97M-V's value. They share the structures and the model of the water, whose errors aren't in that spread."}, {"model": "with no outer waters", "equation": "[Fe(H₂O)₆]³⁺ + C₆H₅O⁻ ⇌ [Fe(C₆H₅O)(H₂O)₅]²⁺ + H₂O", "known_error": "Against 553 binding constants that were measured, or follow from measured constants, ωB97M-V's values with no outer waters were 9.3 powers of ten off on average (185% of their mean size), with a mean error of +9.3. The other methods' average misses were: PBE0-D3(BJ) 10.0, r²SCAN-D4 10.1, LC-ωPBE-D3(BJ) 10.4, CCSD(T) 9.1 (on 188). Between like-charged cases that differ only in the ion or the ligand, the 2741 changes were off by 121% of their measured mean size, and 93% of the 1754 of a power of ten or more had the right sign. Within one oxidation state, the 2708 changes were off by 120% of their measured mean size, and 93% of the 1736 of a power of ten or more had the right sign. The check of ωB97M-V, whose marks were 2 powers of ten, 50% and 85%, was missed. For the 270 with a ligand that we class, like this one, as binding by one donor, the mean error was +6.9, with a standard deviation of 5.1. For the 51 with this case's charges, the mean error was +10.5, with a standard deviation of 5.4. For the 19 with this ion, the mean error was +18.2, with a standard deviation of 9.7. Too few have this ligand to give an error for those.", "log₁₀ K of binding": {"ωB97M-V": 22.5, "PBE0-D3(BJ)": 25.1, "r²SCAN-D4": 26.8, "LC-ωPBE-D3(BJ)": 24.5}, "agreement": "The 4 methods agree in sign, and span 4.3, or 19% of ωB97M-V's value. They share the structures and the model of the water, whose errors aren't in that spread.", "in_another_continuum": {"ωB97M-V in C-PCM": 33.1}}], "free_energy's_parts_kJ_per_mol": {"ωB97M-V energy in a vacuum": -1509.9, "ωB97M-V SMD solvation": 1373.6, "B3LYP-D4 nuclear motion, with spin and symmetry": 7.8, "total with no outer waters": -128.5, "ωB97M-V change to the model with outer waters": 98.0, "total with 12 outer waters": -30.5}, "second_search": {"about": "The species were searched again, with twice the starts and other random numbers, and their outer waters once more. The record's other values are the first search's.", "equation": "[Fe(H₂O)₆]³⁺ + C₆H₅O⁻ ⇌ [Fe(C₆H₅O)(H₂O)₅]²⁺ + H₂O", "ωB97M-V's log₁₀ K of binding": {"with 12 outer waters": 4.5, "with no outer waters": 22.1}, "ωB97M-V_free_energy_above_the_first_search's_form_with_no_outer_waters_kJ_per_mol": {"[Fe(H₂O)₆]³⁺": -0.8, "C₆H₅O⁻": 0.0, "[Fe(C₆H₅O)(H₂O)₅]²⁺": 1.6}}, "species": [{"species": "[Fe(H₂O)₆]³⁺", "spin": "sextet", "spins_tried": ["sextet"], "ωB97M-V_⟨S²⟩": 8.754, "coordination_number": 6, "shape": "octahedral", "bonds_to_the_centre": [{"donor": "H₂O", "B3LYP-D4_lengths_Å": [2.031, 2.032, 2.033, 2.034, 2.035, 2.036], "ωB97M-V_bond_orders": [0.27, 0.26, 0.27, 0.27, 0.27, 0.27]}], "ωB97M-V_charges_e": {"Fe": 2.03, "H₂O, on average": 0.16}, "ωB97M-V_spin_on_the_centre": 4.42, "most_positive_proton": {"on": "O", "ωB97M-V_charge_e": 0.46, "B3LYP-D4_bond_length_Å": 0.974}, "ωB97M-V_levels_eV": {"highest filled": -12.939, "lowest empty": -2.692}, "ωB97M-V_dipole_D": 3.85, "ωB97M-V_SMD_solvation_energy_kJ_per_mol": -1959.8, "B3LYP-D4_zero_point_energy_kJ_per_mol": 389.2, "symmetry_number": 24, "searched": {"relaxations by the learned potential": 264, "constitutions ranked by DFT": 7, "forms that DFT began to relax": 4}, "its_clusters_with_outer_waters": [{"hydrogen_bonds_given_to_the_outer_waters": 12, "hydrogen_bonds_taken_from_them": 2, "ωB97M-V_charge_on_them_e": 1.03, "B3LYP-D4_bonds_to_the_centre_Å": {"H₂O": [2.023, 2.024, 2.038, 2.044, 2.055, 2.057]}, "ωB97M-V_chemical_potential_less_that_with_no_outer_waters_kJ_per_mol": -102.1}, {"hydrogen_bonds_given_to_the_outer_waters": 12, "hydrogen_bonds_taken_from_them": 1, "ωB97M-V_charge_on_them_e": 1.04, "B3LYP-D4_bonds_to_the_centre_Å": {"H₂O": [2.01, 2.022, 2.025, 2.03, 2.066, 2.083]}, "ωB97M-V_chemical_potential_less_that_with_no_outer_waters_kJ_per_mol": -101.3}, {"hydrogen_bonds_given_to_the_outer_waters": 12, "hydrogen_bonds_taken_from_them": 1, "ωB97M-V_charge_on_them_e": 1.06, "B3LYP-D4_bonds_to_the_centre_Å": {"H₂O": [2.021, 2.022, 2.025, 2.046, 2.066, 2.074]}, "ωB97M-V_chemical_potential_less_that_with_no_outer_waters_kJ_per_mol": -102.6}]}, {"species": "C₆H₅O⁻", "spin": "singlet", "ωB97M-V_most_negative_donor's_charge_e": -0.88, "ωB97M-V_levels_eV": {"highest filled": -7.288, "lowest empty": 1.332}, "ωB97M-V_dipole_D": 8.32, "ωB97M-V_SMD_solvation_energy_kJ_per_mol": -264.6, "B3LYP-D4_zero_point_energy_kJ_per_mol": 240.1, "symmetry_number": 2, "searched": {"relaxations by the learned potential": 132, "constitutions ranked by DFT": 1, "forms that DFT began to relax": 1}, "its_clusters_with_outer_waters": [{"hydrogen_bonds_given_to_the_outer_waters": 0, "hydrogen_bonds_taken_from_them": 4, "ωB97M-V_charge_on_them_e": -0.35, "ωB97M-V_chemical_potential_less_that_with_no_outer_waters_kJ_per_mol": -30.9}, {"hydrogen_bonds_given_to_the_outer_waters": 0, "hydrogen_bonds_taken_from_them": 4, "ωB97M-V_charge_on_them_e": -0.33, "ωB97M-V_chemical_potential_less_that_with_no_outer_waters_kJ_per_mol": -22.3}, {"hydrogen_bonds_given_to_the_outer_waters": 0, "hydrogen_bonds_taken_from_them": 4, "ωB97M-V_charge_on_them_e": -0.34, "ωB97M-V_chemical_potential_less_that_with_no_outer_waters_kJ_per_mol": -21.6}]}, {"species": "[Fe(C₆H₅O)(H₂O)₅]²⁺", "spin": "sextet", "spins_tried": ["sextet"], "ωB97M-V_⟨S²⟩": 8.782, "coordination_number": 6, "shape": "octahedral", "opposite_each_other": ["H₂O and H₂O", "H₂O and H₂O", "H₂O and phenolic O of C₆H₅O"], "bonds_to_the_centre": [{"donor": "phenolic O of C₆H₅O", "B3LYP-D4_lengths_Å": [1.876], "ωB97M-V_bond_orders": [0.6]}, {"donor": "H₂O", "B3LYP-D4_lengths_Å": [2.123, 2.125, 2.125, 2.129, 2.131], "ωB97M-V_bond_orders": [0.19, 0.19, 0.19, 0.19, 0.17]}], "ωB97M-V_charges_e": {"Fe": 1.73, "C₆H₅O": -0.28, "H₂O, on average": 0.11}, "ωB97M-V_spin_on_the_centre": 4.11, "most_positive_proton": {"on": "O", "ωB97M-V_charge_e": 0.442, "B3LYP-D4_bond_length_Å": 0.972}, "ωB97M-V_levels_eV": {"highest filled": -8.451, "lowest empty": -2.442}, "ωB97M-V_dipole_D": 17.88, "ωB97M-V_SMD_solvation_energy_kJ_per_mol": -820.0, "B3LYP-D4_zero_point_energy_kJ_per_mol": 567.2, "symmetry_number": 4, "searched": {"relaxations by the learned potential": 528, "constitutions ranked by DFT": 24, "forms that DFT began to relax": 15}, "B3LYP-D4_harmonic_wavenumbers_cm⁻¹": "18i 30 44 57 81 100 104 111 115 130 152 153 156 160 161 164 171 235 260 280 290 325 335 337 370 381 389 404 410 418 470 511 566 570 589 593 607 615 620 682 798 827 871 941 997 1005 1029 1030 1091 1148 1152 1283 1306 1363 1472 1479 1574 1576 1576 1579 1580 1583 1614 3188 3193 3203 3209 3218 3738 3739 3740 3741 3742 3815 3815 3816 3818 3819", "B3LYP-D4_atoms_Å": "Fe 0.000 0.000 0.000; O -1.519 -0.295 1.060; C -2.665 -0.928 1.134; C -3.081 -1.827 0.113; C -4.303 -2.479 0.224; C -5.130 -2.256 1.338; C -4.724 -1.370 2.351; C -3.506 -0.709 2.259; H -2.427 -1.990 -0.745; H -4.621 -3.169 -0.561; H -6.089 -2.772 1.417; H -5.370 -1.199 3.216; H -3.172 -0.017 3.034; O -0.058 2.103 0.285; O 1.686 0.307 -1.266; O -1.138 0.207 -1.787; O 1.358 -0.178 1.625; O 0.287 -2.058 -0.445; H 1.207 -2.364 -0.521; H 0.996 0.007 2.507; H -0.788 0.793 -2.479; H -0.501 2.412 1.093; H 1.829 1.200 -1.623; H -2.068 0.461 -1.664; H 2.552 0.003 -0.949; H -0.157 -2.684 0.150; H 0.792 2.574 0.251; H 2.185 0.330 1.565", "its_clusters_with_outer_waters": [{"hydrogen_bonds_given_to_the_outer_waters": 10, "hydrogen_bonds_taken_from_them": 3, "ωB97M-V_charge_on_them_e": 0.66, "B3LYP-D4_bonds_to_the_centre_Å": {"phenolic O of C₆H₅O": [1.865], "H₂O": [2.084, 2.102, 2.107, 2.128, 2.175]}, "ωB97M-V_chemical_potential_less_that_with_no_outer_waters_kJ_per_mol": -37.9}], "the_first_cluster's_B3LYP-D4_atoms_Å": "Fe 0.000 0.000 0.000; O -1.437 -0.387 1.123; C -2.638 -0.936 1.191; C -3.224 -1.588 0.077; C -4.491 -2.156 0.193; C -5.196 -2.089 1.404; C -4.621 -1.442 2.508; C -3.356 -0.869 2.410; H -2.670 -1.637 -0.860; H -4.935 -2.658 -0.669; H -6.189 -2.537 1.486; H -5.167 -1.385 3.453; H -2.895 -0.364 3.260; O 0.043 1.993 0.667; O 1.758 0.440 -1.202; O -1.128 0.524 -1.672; O 1.378 -0.529 1.532; O 0.061 -1.957 -0.779; H 0.701 -2.086 -1.524; H 1.041 -0.329 2.451; H -0.924 0.076 -2.542; H -0.339 2.091 1.597; H 1.717 1.319 -1.662; H -1.167 1.496 -1.832; H 2.567 0.487 -0.639; H 0.278 -2.610 -0.072; H 0.924 2.446 0.666; H 2.266 -0.103 1.440; O -0.952 3.236 -1.593; H -0.776 3.055 -0.644; H -1.642 3.915 -1.630; O -0.749 -2.698 3.865; H -0.478 -3.282 4.588; H -0.253 -3.017 3.076; O -0.599 -0.784 -3.932; H 0.279 -1.184 -3.720; H -0.444 -0.215 -4.701; O -0.961 2.128 3.082; H -0.577 1.323 3.497; H -0.624 2.890 3.606; O 1.688 2.949 -2.218; H 0.739 3.213 -2.188; H 2.025 3.205 -3.090; O 0.731 -3.224 1.553; H 1.392 -3.933 1.597; H 1.231 -2.382 1.645; O 0.297 -0.194 3.953; H -0.118 -1.095 4.025; H 0.908 -0.122 4.702; O 1.711 -1.766 -2.884; H 2.492 -2.283 -3.195; H 2.038 -0.957 -2.439; O 3.598 0.806 0.791; H 3.407 1.774 0.774; H 4.557 0.700 0.875; O -0.074 4.320 4.544; H 0.892 4.365 4.627; H -0.317 5.151 4.106; O 3.793 -3.284 -3.824; H 4.436 -2.787 -4.355; H 4.326 -3.710 -3.134; O 2.459 3.238 0.402; H 2.601 4.132 0.747; H 2.349 3.329 -0.573"}], "run_times": ["a search by a learned potential (OrbMol-v2, with a cheap continuum), with single points by B3LYP-D4 in C-PCM water in PySCF, 3 runs (3 to 22 atoms): 18 to 140 s each on 8 vCPUs (AMD EPYC, Intel Xeon).", "relaxation of the likeliest forms by B3LYP-D4 in C-PCM water, in PySCF, 2 runs (22 atoms): 554 to 664 s each on 8 vCPUs (AMD EPYC).", "a search by a learned potential (OrbMol-v2, with a cheap continuum), with single points and forces by B3LYP-D4 in C-PCM water in PySCF, 3 runs (22 to 31 atoms): 166 to 3,219 s each on 8 vCPUs (AMD EPYC).", "relaxation of the likeliest forms by B3LYP-D4 in C-PCM water, in PySCF, 3 runs (3 to 12 atoms): 17 to 44 s each on 4 vCPUs (AMD EPYC).", "vibrations by B3LYP-D4 in C-PCM water, in PySCF, 3 runs (3 to 12 atoms): 5 to 223 s each on 4 vCPUs (AMD EPYC, Intel Xeon).", "def2-TZVPD single points in PySCF, in four functionals in SMD water, and in ωB97M-V also in C-PCM and a vacuum, 10 runs (3 to 22 atoms): 11 to 854 s each on 4 vCPUs (AMD EPYC, Intel Xeon).", "vibrations by B3LYP-D4 in C-PCM water, in PySCF, 4 runs (19 to 28 atoms): 285 to 1,677 s each on 16 vCPUs (AMD EPYC).", "a search of outer waters by a learned potential (OrbMol-v2, with a cheap continuum), 10 runs (48 to 64 atoms): 608 to 2,176 s each on 32 vCPUs (AMD EPYC, Intel Xeon).", "relaxation with outer waters by B3LYP-D4 in C-PCM water, in PySCF, 8 runs (48 to 55 atoms): 527 to 1,444 s each on 16 vCPUs (AMD EPYC, Intel Xeon).", "vibrations with outer waters by B3LYP-D4 in C-PCM water, in PySCF, 26 runs (48 to 64 atoms): 1,480 to 4,386 s each on 32 vCPUs (AMD EPYC, Intel Xeon).", "def2-TZVPD single points in PySCF, in three functionals in SMD water, 8 runs (48 to 55 atoms): 652 to 2,578 s each on 16 vCPUs (AMD EPYC, Intel Xeon).", "relaxation of the likeliest forms by B3LYP-D4 in C-PCM water, in PySCF, 4 runs (28 to 31 atoms): 1,884 to 4,925 s each on 16 vCPUs (AMD EPYC, Intel Xeon).", "a search by a learned potential (OrbMol-v2, with a cheap continuum and a closed-shell stand-in for the centre), with single points and forces by B3LYP-D4 in C-PCM water in PySCF (28 atoms): 2,391 s on 8 vCPUs (Intel Xeon).", "def2-TZVPD single points in PySCF, in four functionals in SMD water, and in ωB97M-V also in C-PCM and a vacuum, 5 runs (28 atoms): 1,385 to 1,644 s each on 8 vCPUs (Intel Xeon).", "relaxation with outer waters by B3LYP-D4 in C-PCM water, in PySCF, 2 runs (64 atoms): 2,137 to 4,735 s each on 32 vCPUs (AMD EPYC, Intel Xeon).", "def2-TZVPD single points in PySCF, in three functionals in SMD water, 2 runs (64 atoms): 2,158 to 2,668 s each on 32 vCPUs (AMD EPYC).", "a search by a learned potential (OrbMol-v2, with a cheap continuum), with single points and forces by B3LYP-D4 in C-PCM water in PySCF, 5 runs (12 to 31 atoms): 84 to 1,687 s each on 16 vCPUs (AMD EPYC, Intel Xeon).", "a search by a learned potential (OrbMol-v2, with a cheap continuum and a closed-shell stand-in for the centre), with single points and forces by B3LYP-D4 in C-PCM water in PySCF (28 atoms): 2,859 s on 16 vCPUs (AMD EPYC)."]}